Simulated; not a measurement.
{"formula": "Au6Sn2Bi", "space_group": "C2/c", "property": "electric field gradients and quadrupole couplings", "method": {"name": "r²SCAN", "program": "dft", "known_error": "These runs use's own PAW data, which differ from the ground state's."}, "notes": ["Spin–orbit coupling is left out, which can move the gradients at and beside Au, Sn and Bi. In our tests it moved some heavy elements' by next to nothing, and Bi's in Bi₂Se₃ by over half."], "caution": "Some of these results are doubtful; see the notes after them.", "values": {"sites": {"Au1": {"Vzz_1e21_V_per_m2": 11.5, "asymmetry": 0.7, "isotope": "197Au", "quadrupole_coupling_size_MHz": 152, "highest_NQR_line_MHz": 81.9}, "Au2": {"Vzz_1e21_V_per_m2": -10.3, "asymmetry": 0.37, "isotope": "197Au", "quadrupole_coupling_size_MHz": 136, "highest_NQR_line_MHz": 69.6}, "Au3": {"Vzz_1e21_V_per_m2": -11.0, "asymmetry": 0.41, "isotope": "197Au", "quadrupole_coupling_size_MHz": 146, "highest_NQR_line_MHz": 75.0}, "Sn": {"Vzz_1e21_V_per_m2": 6.3, "asymmetry": 0.17}, "Bi": {"Vzz_1e21_V_per_m2": 27.0, "asymmetry": 0.81, "Vzz_axis": "at 63° to its shortest bond (to Au)", "isotope": "209Bi", "quadrupole_coupling_size_MHz": 276, "highest_NQR_line_MHz": 43.4}}}, "structure": {"cell": {"a": 11.645, "b": 9.378, "c": 7.883, "beta": 112.79}, "sites": [["Au", "8f", 0.0787, 0.0929, 0.4372], ["Au", "8f", 0.0981, 0.3339, 0.6656], ["Au", "8f", 0.1405, 0.212, 0.0335], ["Sn", "8f", 0.2294, 0.0422, 0.7963], ["Bi", "4e", 0, 0.3863, 0.25]], "relaxed_in": "r²SCAN", "starting_structure": "a calculated one from the Alexandria database"}, "ground_state": {"method": "r²SCAN", "program": "dft", "energy_above_hull_meV_per_atom": 62, "magnetic_order": "none"}, "notes_on_the_results": {"notes": ["The gradients are for atoms at rest. Vzz is the tensor's principal value of largest size. A coupling is the size of eQVzz/h, for the isotope's tabulated quadrupole moment Q (Stone, IAEA, INDC(NDS)-0833, 2021, and for Bi arXiv:2503.19488). A site's number counts its element's sites in the structure's order.", "By Löwdin's projections in the DFT code, Bi's p orbital along the axis of Vzz holds 0.98 electrons, and the two across it 1.09 each on average. These counts move charge from anions to cations, so they compare only between sites with like neighbours, and to about 0.03 electron. In our tests an imbalance of under 0.2 electron followed the gradient poorly.", "The gradient at Au1, Au2 and Au3 is less sure than the known error says. Those of linear gold(I) were 11 to 38% too small, and those of square-planar gold(III) up to 1.9 mm/s off, most of all where the measured one is near zero.", "At Au1, Au2, Au3 and Sn, a coarser mesh of k-points may change the gradient by up to a quarter, or by 0.04 × 10²¹ V/m² where it is small.", "Where the asymmetry is near 1, Vzz's sign and axis say little."]}, "run_times": {"this_property": ["r²SCAN single point with electric field gradients (18 atoms, 480 k-points): 3.2 min on 16 vCPUs (Intel Xeon).", "r²SCAN single point with electric field gradients on a coarser k-mesh as a check (18 atoms, 245 k-points): 92 s on 16 vCPUs (Intel Xeon).", "r²SCAN single point (18 atoms, 245 k-points): 71 s on 16 vCPUs (Intel Xeon).", "Together these used 94 vCPU-minutes."]}}